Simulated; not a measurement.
{"formula": "MgCdS2", "space_group": "P-4m2", "property": "electric field gradients and quadrupole couplings", "method": {"name": "r²SCAN", "program": "dft", "known_error": "In our tests on 74 crystals, 83 quadrupole couplings of various elements lay typically 10% from the measured ones, and within 25% four times in five, though small ones can be far off."}, "notes": ["The gradients are for atoms at rest. Vzz is the tensor's principal value of largest size. A coupling is the size of eQVzz/h, for the isotope's tabulated quadrupole moment Q (Stone, IAEA, INDC(NDS)-0833, 2021).", "The remaining notes are on the crystal's structure and ground state.", "The gap in r²SCAN is typically 20 to 30% too narrow, by our tests."], "caution": "Some of these results are doubtful; see the notes after them.", "values": {"sites": {"Mg": {"Vzz_1e21_V_per_m2": 0.31, "asymmetry": 0.0, "Vzz_axis": "along c", "isotope": "25Mg", "quadrupole_coupling_size_MHz": 1.49, "highest_NQR_line_MHz": 0.446}, "Cd": {"Vzz_1e21_V_per_m2": -1.4, "asymmetry": 0.0}, "S": {"Vzz_1e21_V_per_m2": -3.07, "asymmetry": 0.82, "isotope": "33S", "quadrupole_coupling_size_MHz": 5.16, "highest_NQR_line_MHz": 2.85}}}, "structure": {"cell": {"a": 4.086, "c": 5.744}, "sites": [["Mg", "1a", 0, 0, 0], ["Cd", "1c", 0.5, 0.5, 0.5], ["S", "2g", 0, 0.5, 0.2366]], "relaxed_in": "r²SCAN", "starting_structure": "a calculated one from the Alexandria database"}, "ground_state": {"method": "r²SCAN", "program": "dft", "energy_above_hull_meV_per_atom": 17, "magnetic_order": "none"}, "notes_on_the_results": {"notes": ["Where the asymmetry is near 1, Vzz's sign and axis say little.", "The remaining notes are on the crystal's structure and ground state.", "Learned potentials relaxed some other structures of this formula and put them higher, and DFT didn't calculate them, so one may still be lower."]}, "run_times": {"this_property": ["r²SCAN single point with electric field gradients (4 atoms, 392 k-points): 3 s on 4 vCPUs (AMD EPYC)."]}}